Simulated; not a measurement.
{"material": "amorphous Al₆₂Si₃₈ oxynitride with 12% N", "family": "silicate glasses and oxynitrides", "design": {"base": "Si", "second": "Al", "second_percent": 62, "third": null, "third_percent": 0, "fourth": null, "fourth_percent": 0, "nitrogen": 12}, "nominal_atomic_percent": {"Al": 23.9, "N": 7.37, "O": 54.08, "Si": 14.65}, "method": "The learned potential PET-MAD-S 1.6 cooled 6 melts of about 97 atoms (starting temperature 3700 to 4100 K) at 81 to 90 K/ps, with its pressure corrected to DFT's, to 45% of their starting temperature, and then to 300 K in a few ps. r²SCAN+rVV10 then relaxed each glass's atoms and volume at 0 K. Springs kept the hot anions from pairing. So fast a quench leaves more disorder than a real glass has, and the composition may really crystallise or unmix. VASP then calculated the cells in r²SCAN+rVV10 at one k-point, without spin. A cell counts as relaxed if no force is over 0.15 eV/Å. A learned potential proposes how the ions follow a strain or a field, and directions in which it slides are pinned. That can leave one cell's modulus a fifth too high. The moduli are Voigt's averages, an upper bound. Neighbours are counted within 1.32 times the cation's usual distance to its three nearest anions, and their means are over the cations. The mean bond length averages each kind of bond's median. The formation energy is from the elements' crystals and molecules, whose runs had their own cutoff and k-meshes, with no correction. The electrons' responses are plain r²SCAN's. The spectrum is of independent electrons on a finer mesh, with the empty bands raised by HSE06's shift. Tauc's line is fitted where α is 30,000 to 200,000 per cm, and no gap is given where it ends well below the cells' lowest transitions. The index is at 633 nm, from ε∞ in a finite field, with that spectrum's dispersion.", "check_against_measurements": {"summary": "Against measurements on dense films and bulk glasses of oxides and oxynitrides, this method's mean error, and its root-mean-square error in a change, were: density 1% low and 5% (45 cases); Young's modulus 18% low and 21% (29 cases); index 1% high and 3% (34 cases); dielectric constant κ 3% low and 37% (76 cases); Tauc gap 13% low and 23% (31 cases, and 1 with no value). Over amorphous materials of all sorts, they were 1% high and 2% for 50 bond lengths, and 1% high and 13% for 53 coordination numbers. No formation energy or thermal conductivity was compared.", "properties": {"density": {"bar": "met", "least_change_taken_as_resolved": "12%"}, "Young's modulus": {"bar": "missed, with an error in a change of 21% (23% among films), against a bar of 11% and 64% for predicting no change", "least_change_taken_as_resolved": "26%"}, "refractive index": {"bar": "missed, with an error in a change of 4.1% among films, against a bar of 3.5% and 19% for predicting no change", "least_change_taken_as_resolved": "7%"}, "dielectric constant κ": {"bar": "missed, with an error in a change of 37% (45% among films), against a bar of 15% and 90% for predicting no change", "least_change_taken_as_resolved": "45%"}, "Tauc gap": {"bar": "missed, with an error in a change of 23%, against a bar of 9% and 39% for predicting no change", "least_change_taken_as_resolved": "26%"}, "mean bond length": {"bar": "missed, with an error in a change of 2.7% among films, against a bar of 2% and 22% for predicting no change", "least_change_taken_as_resolved": "4%"}, "mean coordination number": {"bar": "missed, with an error in a change of 13% (15% among films), against a bar of 10% and 69% for predicting no change", "least_change_taken_as_resolved": "17%"}}}, "density_g_per_cm3": {"mean": 2.851, "standard_error": 0.05, "cells": 6}, "youngs_modulus_gpa": {"mean": 123.484, "standard_error": 5.988, "cells": 6}, "refractive_index": {"mean": 1.649, "standard_error": 0.014, "cells": 4}, "static_dielectric_constant": {"mean": 7.351, "standard_error": 0.469, "cells": 4}, "tauc_gap_ev": {"mean": 5.787, "standard_error": 0.083, "cells": 4}, "mean_coordination": {"mean": 4.304, "standard_error": 0.026, "cells": 6}, "mean_bond_length_angstrom": {"mean": 1.757, "standard_error": 0.002, "cells": 6}, "formation_energy_ev_per_atom": {"mean": -2.834, "standard_error": 0.007, "cells": 6}, "reuss_lower_bound_on_youngs_modulus_gpa": 102.82, "neighbours": {"Al": {"N": {"number": 0.561, "median_distance_angstrom": 1.866}, "O": {"number": 3.914, "median_distance_angstrom": 1.809}}, "N": {"Al": {"number": 1.814, "median_distance_angstrom": 1.866}, "Si": {"number": 1.512, "median_distance_angstrom": 1.712}}, "O": {"Al": {"number": 1.732, "median_distance_angstrom": 1.809}, "Si": {"number": 0.882, "median_distance_angstrom": 1.634}}, "Si": {"N": {"number": 0.765, "median_distance_angstrom": 1.712}, "O": {"number": 3.259, "median_distance_angstrom": 1.634}}}, "spectrum": {"note": "Near and below the gap it includes the defect states that so fast a quench leaves.", "photon_energy_ev": [4.8, 5.3, 5.8, 6.3, 6.8, 7.3, 7.8, 8.3, 8.8], "epsilon_2": [0.002, 0.003, 0.046, 0.109, 0.203, 0.382, 0.61, 0.909, 1.16]}, "notes_on_the_results": {"remarks": ["HSE06's highest filled and lowest empty levels at Γ, which may be a defect's, lie 4.84, 4.95, 4.73, 4.99 eV apart in the cells. It puts the six levels on each side of the gap 1.04 eV further apart, on average, than r²SCAN does.", "Tauc's line is fitted to the cells' mean r²SCAN spectrum of independent electrons, raised by that much, where α is 30,000 to 200,000 cm⁻¹. α first reaches 10,000 cm⁻¹ at 6.00 eV and 100,000 cm⁻¹ at 7.55 eV.", "The cells' own indices are 1.675, 1.661, 1.653, 1.608, and those cells' mean density is 2.816 g/cm³."]}, "run_times": ["melt and quench on the learned potential PET-MAD-S 1.6 (with VASP's single points, to correct its pressure), 6 runs (96 to 101 atoms): 6,275 to 7,413 s each on 4 vCPUs (AMD EPYC).", "r²SCAN+rVV10 relaxation in VASP, 6 runs (96 to 101 atoms): 145 to 464 s each on 16 vCPUs (AMD EPYC, Intel Xeon).", "r²SCAN response to a field in VASP, 4 runs (96 to 101 atoms): 623 to 1,029 s each on 16 vCPUs (AMD EPYC).", "r²SCAN+rVV10 force constants in VASP, 4 runs (96 to 101 atoms): 347 to 610 s each on 16 vCPUs (AMD EPYC, Intel Xeon).", "r²SCAN+rVV10 elastic constants in VASP, 6 runs (96 to 101 atoms): 498 to 995 s each on 16 vCPUs (AMD EPYC, Intel Xeon).", "HSE06 levels in VASP, 4 runs (96 to 101 atoms): 78 to 165 s each on 16 vCPUs (AMD EPYC, Intel Xeon).", "r²SCAN optical spectrum in VASP, 4 runs (96 to 101 atoms): 408 to 548 s each on 16 vCPUs (AMD EPYC)."]}